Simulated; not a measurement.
{"formula": "Na2Pd(OH)6", "space_group": "P-3", "property": "spin–orbit splittings at the band edges", "method": {"name": "r²SCAN with spin–orbit coupling", "program": "dft", "known_error": "In our tests on 11 semiconductors with no atom heavier than tellurium, r²SCAN's split-off energies were typically 5% under the measured ones (in Carrier and Wei, arXiv:cond-mat/0403409), while its gaps are usually too narrow, and its spin splittings have had only one test against measurement (Sakano et al., arXiv:1205.3005)."}, "notes": ["The bands, and so the gap, were made self-consistent with spin–orbit coupling, with no atom moved.", "The crystal has an inversion, which with time reversal keeps every level twofold, so no band's spins are split.", "Coordinates of k are in the reciprocal axes of the conventional cell.", "The remaining notes are on the crystal's structure and ground state.", "In our tests on compounds of Rh, Ir, Pd, Pt or Au with oxygen or a halogen, the gap in r²SCAN+rVV10 was typically 30 to 50% narrower than HSE06's, which may itself be too wide."], "values": {"r²SCAN_gap_without_the_coupling_eV": 2.45, "r²SCAN_gap_with_the_coupling_eV": 2.46, "valence_top_at": "near k = (0.67, −0.33, 0.46)", "conduction_bottom_at": "L", "valence_spin_splitting_meV": 0, "valence_spin_splitting_coefficient_α_eV_Å": 0, "conduction_spin_splitting_meV": 0, "conduction_spin_splitting_coefficient_α_eV_Å": 0}, "structure": {"cell": {"a": 5.73, "c": 4.56}, "sites": [["Na", "2d", "1/3", "2/3", 0.0586], ["Pd", "1a", 0, 0, 0], ["O", "6g", 0.0236, 0.3014, 0.7544], ["H", "6g", 0.1522, 0.3289, 0.5991]], "relaxed_in": "r²SCAN+rVV10", "starting_structure": "a calculated one, made by putting other elements into a structure from the Materials Project or the Crystallography Open Database and relaxing it with the learned potential PET-OMat"}, "ground_state": {"method": "r²SCAN+rVV10", "program": "dft", "energy_above_hull_meV_per_atom": 0, "magnetic_order": "none"}, "notes_on_the_results": {"notes": ["Without the coupling, neither edge is a threefold level that lies clear of the other bands, so no split-off energy is given."]}, "run_times": {"this_property": ["r²SCAN single point, 2 runs (15 atoms): 8 s (80 k-points) and 14 s (324 k-points) on 4 vCPUs (Intel Xeon).", "r²SCAN single point with band energies (15 atoms, 80 k-points, bands at 106 k-points): 3 s on 16 vCPUs (AMD EPYC).", "r²SCAN single point with band energies, 2 runs (15 atoms, 80 k-points): 6 s (bands at 21 k-points) and 8 s (bands at 54 k-points) on 4 vCPUs.", "r²SCAN+SOC single point with band energies (15 atoms, 80 k-points, with a search for the band edges over many further k-points): 6 s on 16 vCPUs (Intel Xeon).", "Together these used 4.8 vCPU-minutes."]}}